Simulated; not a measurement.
{"formula": "LiTi2O4", "space_group": "Fd-3m", "property": "relaxed structure and ground state", "method": {"name": "SCAN", "program": "VASP 6.6.1", "in_general": "The crystal is relaxed with density functional theory in VASP, a plane-wave PAW code, using SCAN, a meta-GGA functional, with spin. DFT starts from a learned potential's guess (PET-MAD or PET-OMat) where that lies near the starting structure, and from the starting structure too where the guess goes far. A few collinear magnetic orders are tried wherever a moment survives, and the relaxation keeps the starting symmetry unless such an order lowers it. All this is at 0 K, for perfectly ordered crystals, without zero-point energy, spin–orbit coupling, a Hubbard U or long-range dispersion forces. VASP gives the energies, forces and stresses, and our own optimiser moves the atoms and the cell, with the stress corrected for the finite cutoff.", "caveats": ["The ground state's runs didn't search the filling of the open d or f shell, so a state of lower energy, perhaps with a gap, may have been missed."]}, "values": {"volume_Å3_per_atom": 10.46, "density_g_per_cm3": 3.78, "formation_energy_eV_per_atom": -3.144, "band_gap_eV": 0.0, "magnetic_order": "ferromagnetic", "net_spin_moment_μB_per_formula_unit": 0.64, "largest_atomic_spin_moment_μB": 0.22}, "structure": {"origin_choice": 2, "cell": {"a": 8.368}, "sites": [["Li", "8a", 0.125, 0.125, 0.125], ["Ti", "16d", 0.5, 0.5, 0.5], ["O", "32e", 0.2625, 0.2625, 0.2625]], "relaxed_in": "SCAN", "starting_structure": "a measured one from the Crystallography Open Database", "before_relaxation": {"space_group": "Fd-3m", "origin_choice": 2, "cell": {"a": 8.391}, "sites": [["Li", "8a", 0.125, 0.125, 0.125], ["Ti", "16d", 0.5, 0.5, 0.5], ["O", "32e", 0.265, 0.265, 0.265]]}}, "measured": ["Measured at an unlisted temperature: a = 8.391 Å (Deschanvres et al., Materials Research Bulletin, 1971; COD 1001100). The relaxed volume is 0.8% smaller. In the measured cell, the relaxed fractional coordinates put every atom within 0.04 Å of its measured place."], "notes_on_the_results": {"notes": ["Relaxed LiTi₂O₄: space group Fd-3m, 14 atoms in the primitive cell, 10.46 Å³ per atom, 3.78 g/cm³", "Neighbours: Li has 4 O at 1.99 Å [LiO₄ tetrahedron]. Ti has 6 O at 1.99 Å [TiO₆ octahedron, angles 84 to 96°]. O has 1 Li at 1.99 Å and 3 Ti at 1.99 Å. The shortest Ti–Ti distance is 2.96 Å, Li–Ti 3.47 Å and Li–Li 3.62 Å.", "Formation energy: −3.144 eV per atom, from bcc Li (space group Im-3m), ω-Ti (space group P6/mmm, ferrimagnetic in SCAN, unlike the real metal; SCAN puts this form 27 meV per atom lower than hcp Ti) and O₂ molecules.", "Magnetism: undecided, since the lowest states are too close to rank with confidence. One has no moments, and the results here are for another, which is ferromagnetic, with a net moment of 0.64 μB per formula unit (μ₀M = 0.102 T). The moments within atomic spheres, whose radii are about 0.4 of each atom's shortest bond and so grow with it, are Ti 0.22 μB.", "No state is clearly lower than this one, of those found from five collinear starts. With the full k-points, and relaxed only where that promised a gain, the best other state, which has no moments, lies 2.8 meV per Ti higher. One rougher run, whose opposed spins are slight within the atomic spheres, ended 0.3 meV per Ti above parallel spins, and isn't counted among the other states.", "Band gap (SCAN): none, so it is a metal. Its electrons could fill whole bands, but these overlap the next by at least 0.77 eV. The density of states at the Fermi level, averaged over about 0.1 eV, is 0.27 per eV per atom. Its spin polarisation is 25%, in favour of the majority spin."]}, "run_times": {"this_calculation": ["VASP, SCAN single point, 9 runs: from 2.0 min (14 atoms, 3×3×3 k-mesh, spin-polarised, light settings) to 21 min (28 atoms, 64 k-points, spin-polarised, light settings) on 4 vCPUs (AMD EPYC), summing to 78 min.", "The learned potential PET-OMat, finite-difference Hessian to precondition DFT's relaxation (14 atoms): 8 s on 4 vCPUs (AMD EPYC).", "VASP, SCAN relaxation (14 atoms, 5×5×5 k-mesh, 4 steps): 4.0 min on 16 vCPUs (AMD EPYC).", "VASP, SCAN single point with band energies (14 atoms, 7×7×7 k-mesh, bands at 47 k-points, spin-polarised): 7.2 min on 16 vCPUs (AMD EPYC).", "Together these used 8.2 vCPU-hours."]}}